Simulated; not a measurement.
{"formula": "Pd3Ag2S", "space_group": "P4_132", "property": "core-level shift in X-ray photoemission", "of": {"line": "S 2p", "reference": "2H-TaS₂, in space group 194"}, "method": {"name": "r²SCAN without spin–orbit coupling, with a core electron lifted to the Fermi level on one atom in a supercell of 48 atoms, and the valence electrons relaxed (ΔSCF). Our own script subtracts the reference crystal's result", "program": "VASP 6.6.1", "known_error": "In our tests on 43 lines of metals it missed the measured shifts by 0.3 eV on average, and Pd's and Pt's in intermetallics were about 0.6 too high."}, "notes": ["A positive shift is a higher binding energy than the reference's. The initial-state part is from the level's depth in the ground state, and the screening part is positive where the hole is screened less well than in the reference. Satellites, vibrations and surfaces are left out.", "The level's depth is from the crystal's own cell, and the screening part from two runs of the supercell with the same settings, with the hole and without. There the hole's atom is a species of its own, and the others may have softer PAW files.", "The reference was calculated at its measured structure."], "values": {"binding_energy_from_the_fermi_level_eV": 163.18, "binding_energy_shift_eV": 2.37, "initial_state_part_eV": 2.67, "screening_part_eV": -0.31, "counted_from": "the Fermi level", "reference_counted_from": "the Fermi level"}, "structure": {"cell": {"a": 7.284}, "sites": [["Pd", "12d", 0.125, 0.1946, 0.4446], ["Ag", "8c", 0.0586, 0.0586, 0.0586], ["S", "4a", 0.375, 0.375, 0.375]], "relaxed_in": "r²SCAN", "starting_structure": "a calculated one from the Materials Cloud three-dimensional crystals database, as copied in the data set Massive Atomic Diversity"}, "ground_state": {"method": "r²SCAN", "program": "our DFT code", "energy_above_hull_meV_per_atom": 0, "magnetic_order": "none"}, "run_times": {"this_property": ["VASP, r²SCAN ground state with its core levels, 2 runs: 26 s (6 atoms, 900 k-points) and 6.6 min (24 atoms, 256 k-points) on 16 vCPUs.", "VASP, r²SCAN ΔSCF core-level binding energy from a ground state and a core-hole run, 2 runs: 4.4 min (48 atoms, 3×3×3 k-mesh) and 13 min (54 atoms, 48 k-points) on 16 vCPUs.", "Together these used 6.6 vCPU-hours.", "Its runs, timed or not, include those on its reference."]}}